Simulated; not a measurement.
{"formula": "Na3CuCl6", "space_group": "R-3m", "property": "refractive index and optical absorption", "method": {"name": "r²SCAN+rVV10 by independent particles, moved to HSE06's gap, without excitons, local fields, phonons or spin–orbit coupling", "program": "dft", "known_error": "We have no test on magnets, and in our tests on 54 other crystals with direct gaps over 1.2 eV, it missed the refractive index measured below the gap by 3% on average."}, "notes": ["HSE06 can hold up moments and open a false gap in a compound of more than divalent copper that is really a metal.", "The onsets share the error of HSE06's gap. In our tests on 44 magnetic insulators of 3d metals, HSE06 missed the measured gap, mostly an edge of absorption, by 0.7 eV on average, and was usually too wide.", "The remaining notes are on the crystal's structure and ground state.", "Without a U, the gap in r²SCAN+rVV10 of a compound with moments on an open d shell can be several times too narrow.", "r²SCAN+rVV10 can choose the wrong magnetic order, or give one to a crystal that really has none."], "caution": "Some of these results are doubtful; see the notes after them.", "values": {"refractive_index_at_long_wavelengths": 2.21, "electronic_permittivity": 4.93, "refractive_index_at_589_nm": 2.15, "refractive_index_at_589_nm_by_polarisation": {"across c": 1.72, "along c": 1.9}, "birefringence_at_long_wavelengths": 0.366, "birefringence_at_589_nm": 1.484, "abbe_number": null, "onset_of_direct_absorption_at_1_per_μm_eV": 1.59, "onset_above_band_gap_eV": 0.09, "onset_of_direct_absorption_at_10_per_μm_eV": 1.77, "direct_absorption_at_589_nm_per_μm": 51, "efficiency_of_an_ideal_solar_cell_0.5_μm_thick_by_direct_absorption_percent": 28.5}, "structure": {"cell": {"a": 10.972, "c": 7.12}, "sites": [["Na", "9d", 0.5, 0, 0.5], ["Cu", "3a", 0, 0, 0], ["Cl", "18h", 0.1026, 0.8974, 0.1876]], "relaxed_in": "r²SCAN+rVV10", "starting_structure": "a calculated one from the Alexandria database"}, "ground_state": {"method": "r²SCAN+rVV10", "program": "dft", "energy_above_hull_meV_per_atom": 82, "magnetic_order": "antiferromagnetic"}, "notes_on_the_results": {"notes": ["Every transition is moved up by 0.92 eV, which makes the least direct gap 1.56 eV, as in HSE06. The band gap in HSE06 is 1.49 eV, and without phonons nothing is absorbed between the two.", "The transition across r²SCAN+rVV10's least direct gap is weak: its Kane energy 2|p|²/m is 0.21 eV, as a mean over polarisations (0.19 across c and 0.24 along c). The first transition at that point whose mean Kane energy is 1 eV or more lies 2.37 eV higher.", "Some polarisation reaches 1 per μm at 1.56 eV, and at 1.75 eV all of them do, a spread of 0.20 eV. By axis, it is first reached at 1.59 eV across c and 1.57 eV along c.", "Up to 9 eV, the mean ε₂, smoothed by 0.1 eV, has peaks of 13 at 2.0 eV and 2.0 at 4.3 eV.", "Light of 589 nm lies above the direct gap, so the index there is the real part of a complex one, which we haven't tested and which can change fast with the wavelength. The mean index doesn't rise from 656 nm to 486, where it is 3.86 and 1.04, so it has no Abbe number.", "The mean indices, the absorption, its onsets and the efficiency are from n and k averaged over the three principal polarisations, whose permittivities are the eigenvalues of the complex tensor. The electronic permittivity is the mean of those eigenvalues in the static limit, and so needn't be the mean index squared. At 589 nm the three polarisations have indices of 1.62, 1.72 and 3.10, and coefficients 4πk/λ of 68, 74 and 10 per μm. The calculated state has less symmetry than the space group, so the principal polarisations aren't those that the space group singles out, and this spectrum is that of one domain. A figure across c is from ε averaged over that plane. The onsets that are given for single polarisations are for linear ones, which needn't be these. Where the polarisations differ much, a real film or powder can be far from their mean, depending on its grains' size and orientation. Strong transitions at lower photon energies push at least one polarisation's ε₁ near or below zero there. Local fields and those transitions' lifetimes would move and weaken that resonance, so the values at this wavelength are only rough.", "Sunlight (AM1.5G) offers 29.2 mA/cm² above the band gap of 1.49 eV, of which a film 500 nm thick on a mirror, with no reflection at its front, absorbs 26.0 by direct transitions. With only the radiative loss of a perfect absorber with that gap, a film's efficiency would be 28.5%. That is as uncertain as the absorption near the edge.", "The shift exceeds the gap that it corrects, so the strength of the absorption near the edge is uncertain. Where that absorption is strong, the index is uncertain too, even at long wavelengths. In a magnet one shift for all transitions is crude, and those within an ion's own shell, which colour many such crystals, are missing. Its magnetic order, with its orbitals, has less symmetry than the given structure, and so adds to any difference between polarisations. Domains, or warmth, would average that part out.", "The order of its spins splits polarisations that the given structure makes alike, so the spread of the onsets is unsure, and the birefringence may owe something to that order.", "The remaining notes are on the crystal's structure and ground state.", "A non-collinear magnetic order, of which none was calculated, is likely to be lower.", "In its magnetic order, a distortion strains the crystal by up to 0.7% and shifts atoms by up to 0.03 Å, which is averaged out in the structure that is given."]}, "run_times": {"this_property": ["HSE06 single point with band energies (20 atoms, 18 k-points, bands at 8 k-points, spin-polarised): 45 s on 16 vCPUs (AMD EPYC).", "r²SCAN+rVV10 single point with independent-particle optics (20 atoms, 96 k-points, 48-point k-mesh for the optics, 179 bands, k·p interpolation between the k-points, spin-polarised): 36 s on 16 vCPUs (AMD EPYC).", "r²SCAN+rVV10 single point with independent-particle optics (20 atoms, 96 k-points, 1 k-point for the optics, 30 empty bands, spin-polarised): 33 s on 16 vCPUs (AMD EPYC).", "Together these used 30 vCPU-minutes."]}}